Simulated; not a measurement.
{"formula": "SmTe", "space_group": "Fm-3m", "property": "formation and cohesive energy", "units": {"formation energy": "eV per atom"}, "notes": ["The measured volume is a single paper's, mostly at room temperature, and other papers' can differ from it by 1 or 2%.", "These energies are for 0 K, without zero-point motion, and without spin–orbit coupling unless their method names it.", "The starting structure is a measured one from the Crystallography Open Database, with 2 atoms in the primitive cell.", "Its ground states have the 4f electrons of Sm in the valence, without multiplets, so a moment is a spin moment alone. The real Sm²⁺ ion has no moment in its ground state, since its orbital moment cancels its spin. So the magnetic order here isn't real, though in our tests with r²SCAN+U it moved the gap by 0.5 eV.", "The ground states with a U are in r²SCAN+U (U = 5 eV on Sm), LDA+U (U = 5 eV on Sm), PBE+U (U = 5 eV on Sm) and PBEsol+U (U = 5 eV on Sm).", "Each ground state has the lowest of a few collinear magnetic orders, which needn't be the real crystal's.", "A method without structure_from relaxed the crystal itself. Its time sums all of its runs on this crystal, with any search of magnetic orders. A method with structure_from starts from that ground state, whose runs its time leaves out, and so does one with relaxed_again_from, which then relaxes the crystal by its own method. Runs on elements and free atoms, which many crystals share, are mostly left out too. Machines differ, so like runs' times can differ severalfold. K-points are counted before symmetry."], "notes_on_several_methods": [{"methods": "all", "note": "The formation energy may be measured from another state of elemental Sm than the real one, which is trivalent (Temmerman et al., arXiv:cond-mat/0610263). With 4f in the valence, our tests mostly made that metal partly or wholly divalent."}, {"methods": ["LDA", "BLYP", "PBE", "PBEsol", "revPBE", "RPBE", "r²SCAN", "r²SCAN+rVV10"], "note": "The ground state's runs didn't search the filling of the open d or f shell, so a state of lower energy, perhaps with a gap, may have been missed."}], "calculated": {"the local density approximation": [{"method": "LDA", "program": "dft", "notes": ["Its PAW files were made for PBE, and in tests two programs' LDA formation energies typically differed by 0.01 eV per atom, and by 0.02 in oxides."], "values": {"formation energy": -1.685}, "volume_above_measured_percent": -13.5, "magnetic_order": "ferromagnetic", "vCPU_hours": 1.2, "longest_run": "LDA single point (8 atoms, 256 k-points, spin-polarised, light settings): 2.6 min on 4 vCPUs (AMD EPYC)"}], "GGAs": [{"method": "BLYP", "program": "dft", "values": {"formation energy": -1.74}, "volume_above_measured_percent": 4.6, "magnetic_order": "ferromagnetic", "vCPU_hours": 1.4, "longest_run": "BLYP relaxation (8 atoms, 1,024 k-points, spin-polarised, 4 steps): 96 s on 16 vCPUs (Intel Xeon)"}, {"method": "PBE", "program": "dft", "values": {"formation energy": -1.665}, "volume_above_measured_percent": -3.7, "magnetic_order": "ferromagnetic", "vCPU_hours": 0.48, "longest_run": "PBE relaxation (4 atoms, 1,536 k-points, spin-polarised, 4 steps): 45 s on 16 vCPUs (Intel Xeon)"}, {"method": "PBEsol", "program": "dft", "values": {"formation energy": -1.666}, "volume_above_measured_percent": -10.0, "magnetic_order": "ferromagnetic", "vCPU_hours": 0.6, "longest_run": "PBEsol single point (8 atoms, 256 k-points, spin-polarised, light settings): 44 s on 4 vCPUs (AMD EPYC)"}, {"method": "revPBE", "program": "dft", "values": {"formation energy": -1.659}, "volume_above_measured_percent": 0.1, "magnetic_order": "ferromagnetic", "vCPU_hours": 0.58, "longest_run": "revPBE relaxation (8 atoms, 1,024 k-points, spin-polarised, 5 steps): 63 s on 16 vCPUs (AMD EPYC)"}, {"method": "RPBE", "program": "dft", "values": {"formation energy": -1.644}, "volume_above_measured_percent": 1.6, "magnetic_order": "ferromagnetic", "vCPU_hours": 0.67, "longest_run": "RPBE relaxation (8 atoms, 1,024 k-points, spin-polarised, 4 steps): 61 s on 16 vCPUs (Intel Xeon)"}], "meta-GGAs": [{"method": "r²SCAN", "program": "dft", "values": {"formation energy": -1.95}, "volume_above_measured_percent": -2.2, "magnetic_order": "ferromagnetic, undecided", "vCPU_hours": 1.3, "longest_run": "r²SCAN single point (8 atoms, 256 k-points, spin-polarised, light settings): 86 s on 4 vCPUs (AMD EPYC)"}], "functionals with a Hubbard U": [{"method": "LDA+U", "program": "dft", "values": {"formation energy": -1.751}, "volume_above_measured_percent": -7.1, "magnetic_order": "ferromagnetic", "vCPU_hours": 0.26, "longest_run": "LDA+U relaxation (4 atoms, 1,728 k-points, spin-polarised, 4 steps): 21 s on 16 vCPUs (AMD EPYC)"}, {"method": "PBE+U", "program": "dft", "values": {"formation energy": -1.718}, "volume_above_measured_percent": 3.2, "magnetic_order": "ferromagnetic, undecided", "vCPU_hours": 0.13, "longest_run": "PBE+U relaxation (2 atoms, 12×12×12 k-mesh, spin-polarised, 8 steps): 27 s on 4 vCPUs (AMD EPYC)"}, {"method": "PBEsol+U", "program": "dft", "values": {"formation energy": -1.721}, "volume_above_measured_percent": -3.3, "magnetic_order": "ferromagnetic, undecided", "vCPU_hours": 0.34, "longest_run": "PBEsol+U relaxation (2 atoms, 15×15×15 k-mesh, spin-polarised, 4 steps): 33 s on 4 vCPUs (AMD EPYC)"}, {"method": "r²SCAN+U", "program": "dft", "values": {"formation energy": -2.005}, "volume_above_measured_percent": 3.2, "magnetic_order": "antiferromagnetic", "vCPU_hours": 0.2, "longest_run": "r²SCAN+U relaxation (2 atoms, 12×12×12 k-mesh, spin-polarised, 8 steps): 37 s on 4 vCPUs (AMD EPYC)"}], "hybrid functionals": [{"method": "HSE06", "program": "dft", "values": {"formation energy": -1.971}, "volume_above_measured_percent": 2.9, "magnetic_order": "ferromagnetic, undecided", "vCPU_hours": 26, "longest_run": "HSE06 single point (4 atoms, 432 k-points, spin-polarised): 54 min on 16 vCPUs (AMD EPYC)", "notes_on_the_results": {"notes": ["Its formation energy is from rhombohedral Sm (space group R-3m, ferromagnetic in the lowest state that our search found in HSE06) and trigonal Te (space group P3_121)."]}}, {"method": "r²SCAN0", "program": "dft", "values": {"formation energy": -2.158}, "volume_above_measured_percent": 3.4, "magnetic_order": "ferromagnetic, undecided", "vCPU_hours": 48, "longest_run": "r²SCAN0 single point (4 atoms, 432 k-points, spin-polarised): 2.3 h on 16 vCPUs (Intel Xeon)", "notes_on_the_results": {"notes": ["Its formation energy is from rhombohedral Sm (space group R-3m, ferromagnetic in the lowest state that our search found in r²SCAN0) and trigonal Te (space group P3_121).", "Its ground state's energy between orders doesn't measure the spins' coupling, since the opposed order's relaxation ended above its start."]}}]}, "without_a_value": [{"methods": ["HSEsol"], "why": "It ran, and gave no value of this that we count. Its report says: Elemental Sm couldn't be calculated in HSEsol, so there is no formation energy."}, {"methods": ["PBE0"], "why": "It ran, and gave no value of this that we count. Its report says: Elemental Sm couldn't be calculated in PBE0, so there is no formation energy."}, {"methods": ["B3LYP"], "why": "It ran, and gave no value of this that we count. Its report says: Elemental Sm couldn't be calculated in B3LYP, so there is no formation energy."}, {"methods": ["r²SCANh"], "why": "It ran, and gave no value of this that we count. Its report says: Elemental Sm couldn't be calculated in r²SCANh, so there is no formation energy."}]}